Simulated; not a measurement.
{"formula": "LaY2Ag3", "space_group": "P4/mmm", "property": "relaxed structure and formation energy", "method": {"name": "r²SCAN", "program": "dft", "known_error": "On alloys and other crystals with few anions or none in our tests, it missed measured formation enthalpies by 0.05 eV per atom and volumes by 1.5% on average. Its competing phases and elements may have used any of our builds. Put on one zero, their energies agreed within 0.13 meV per atom in nine of ten, but about one magnetic run in fifty ended in another state."}, "notes": ["A learned potential took the relaxation's first steps, and DFT finished it. No distortion of lower symmetry was looked for, except any that an order of spins or orbitals brings, so the crystal may be unstable against one.", "The hull is built from a list of measured and predicted phases of these elements, in the same method. Most of those were relaxed by a learned potential and then loosely by DFT, which in a few left the potential's cell as it was.", "In our tests the cohesive energies of 22 transition metals missed by 0.4 eV per atom on average, and a compound carries its elements' errors in proportion.", "The states at the Fermi level are averaged over about 0.1 eV.", "A label such as Ag1 counts that element's sites, in the structure's order.", "The formation energy is relative to double hcp La, hcp Y (ferromagnetic in r²SCAN, unlike the real metal; the moments lower that metal by about 40 meV per Y atom) and fcc Ag.", "Our list of phases has no other structure of this formula, so none was compared."], "caution": "Some of these results are doubtful; see the notes after them.", "values": {"formation_energy_eV_per_atom": -0.3, "energy_above_hull_meV_per_atom": 5, "cohesive_energy_eV_per_atom": 3.76, "band_gap_eV": 0.0, "states_at_fermi_level_per_eV_per_atom": 0.68, "unenhanced_sommerfeld_coefficient_mJ_per_K2_per_mol_of_atoms": 1.6, "density_g_per_cm3": 7.08, "volume_Å3_per_atom": 25.05, "magnetic_order": "ferromagnetic", "kind_of_order_is_decided_in_this_method": false, "net_moment_μB_per_formula_unit": 0.16, "dimensions_of_bonding": 3, "is_polar": false, "nearest_neighbours_Å": {"Y–Ag": 3.1, "La–Ag": 3.34}, "neighbours": {"La": "8 Ag at 3.34 Å, 4 La at 3.68 Å and 2 Y at 3.78 Å", "Y": "8 Ag (4 at 3.10 and 4 at 3.15 Å), 5 Y (1 at 3.56 and 4 at 3.68 Å) and 1 La at 3.78 Å", "Ag1": "8 Y at 3.15 Å and 6 Ag (2 at 3.46 and 4 at 3.68 Å)", "Ag2": "4 Y at 3.10 Å, 4 La at 3.34 Å and 5 Ag (1 at 3.46 and 4 at 3.68 Å)"}, "lowest_mixture_of_other_formulas": [{"formula": "YAg", "space_group": "Pm-3m", "share_of_atoms": 0.667, "formation_energy_eV_per_atom": -0.323, "structure_is_from": "the Materials Project"}, {"formula": "LaAg", "space_group": "Pnma", "share_of_atoms": 0.333, "formation_energy_eV_per_atom": -0.268, "structure_is_by_analogy": true}], "energy_above_that_mixture_meV_per_atom": 5}, "structure": {"cell": {"a": 3.676, "c": 11.121}, "sites": [["La", "1a", 0, 0, 0], ["Y", "2g", 0, 0, 0.3399], ["Ag", "1d", 0.5, 0.5, 0.5], ["Ag", "2h", 0.5, 0.5, 0.1885]], "relaxed_in": "r²SCAN", "before_relaxation": {"source": "a calculated one from the Alexandria database", "space_group": "P4/mmm", "cell": {"a": 3.669, "c": 11.304}, "sites": [["La", "1a", 0, 0, 0], ["Y", "2g", 0, 0, 0.3391], ["Ag", "1d", 0.5, 0.5, 0.5], ["Ag", "2h", 0.5, 0.5, 0.1857]]}}, "notes_on_the_results": {"notes": ["The relaxed crystal is itself among the listed phases, one from Alexandria.", "The magnetic order is undecided, since the lowest states are too close to rank with confidence. DFT often gives a metal weak moments that the real one lacks, so this one's may not be real."]}, "run_times": {"relaxation_and_ground_state": ["The learned potential PET-MAD, first guess at the structure, which DFT may not use (6 atoms): 11 s on 4 vCPUs (AMD EPYC).", "r²SCAN single point, 12 runs: from 7 s (6 atoms, 256 k-points, spin-polarised, light settings) to 47 s (6 atoms, 588 k-points, spin-polarised) on 4 vCPUs (AMD EPYC), summing to 3.7 min.", "r²SCAN relaxation, 2 runs (6 atoms, spin-polarised): 13 s (256 k-points, 5 steps) and 16 s (588 k-points, 4 steps) on 16 vCPUs (AMD EPYC).", "r²SCAN single point with band energies (6 atoms, 588 k-points, bands at 149 k-points, spin-polarised): 17 s on 16 vCPUs (AMD EPYC).", "Together these used 28 vCPU-minutes."]}}